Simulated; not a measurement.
{"formula": "CuGa2AsTe2", "space_group": "I-4m2", "property": "point defect", "of": {"defect": "Mg on Ga's site"}, "method": {"name": "HSE06 supercell at one k-point, with the atoms held where r²SCAN+rVV10 left them after a search in PBEsol, and corrected for its size", "program": "VASP 6.6.1, with our DFT code for the band gap and the permittivities, and pydefect 0.10.1 for the correction", "known_error": "Only two deep acceptors' levels were checked, which were 0.06 and 0.13 eV deeper than measured."}, "notes": ["Charges from +1 to −1 were calculated, in a supercell of 54 atoms whose images lie 12.4 Å apart. There, at one mean-value k-point, away from Γ, VASP relaxed seven defect structures with PBEsol, and then, with r²SCAN+rVV10, the best at each charge that the defect held. A relaxation stops, often at its first step in the second functional, once it is predicted to gain under 4 meV more in the first or 8 meV in the second, and that gain is counted. One that runs out of steps may have up to 50 meV left. The size correction (after Kumagai and Oba) uses a static permittivity of 12.3 to 12.5 by axis, from our DFT code's perturbation theory with r²SCAN. That functional gives this crystal a direct gap of only 0.42 eV, so the permittivity is a rough one, from a coarse k-mesh that avoids the points of high symmetry.", "Only the nearest neighbours are listed, so longer bonds may be left out.", "A shallow level's depth isn't the hybrid's own, since the model takes its mass and permittivity from the study in r²SCAN.", "The remaining notes are on the crystal's structure and ground state.", "The ground state's two gaps alone don't show whether spin–orbit coupling has inverted the bands.", "r²SCAN+rVV10 puts Cu's and Ag's filled d levels too high, so such a compound's gap is typically 0.6 to 1.1 eV too narrow, and can close.", "With spin–orbit coupling a gap in r²SCAN+rVV10 is usually too narrow, unless the bands are inverted, so it needn't be nearer the real one than the gap without."], "caution": "Some of these results are doubtful; see the notes after them.", "values": {"host_band_gap_eV": 0.94, "stable_charges": [0, -1], "transition_levels": [{"charges": "0/-1", "above_valence_band_eV": 0.03, "below_conduction_band_eV": 0.91, "kind": "shallow acceptor"}]}, "structure": {"cell": {"a": 4.141, "c": 17.755}, "sites": [["Cu", "2a", 0, 0, 0], ["Ga", "4e", 0, 0, 0.3266], ["As", "2c", 0, 0.5, 0.25], ["Te", "4f", 0, 0.5, 0.582]], "relaxed_in": "r²SCAN+rVV10", "starting_structure": "a calculated one, made by putting other elements into a structure from the Materials Project or the Crystallography Open Database and relaxing it with the learned potential PET-OMat"}, "ground_state": {"method": "r²SCAN+rVV10", "program": "our DFT code", "energy_above_hull_meV_per_atom": 17, "magnetic_order": "none"}, "notes_on_the_results": {"notes": ["VASP then ran HSE06 on two of the defect's structures and on the perfect cell, with the atoms held. Those are the states that were stable in r²SCAN or might become so, and the hybrid hasn't tested any other charge. The valence-band top is the perfect cell's highest level, moved by r²SCAN's step from its k-point to the true top, and the gap of 0.9 eV is HSE06's by our DFT code. These values leave out spin–orbit coupling, which narrows the ground state's gap by 0.15 eV.", "As the Fermi level rises through the gap, the defect's charge goes from 0 to −1. (0/−1) is shallow: no deeper state of its hole was found, and a hydrogen-like model with a calculated band mass of 0.39 free-electron masses binds it by roughly 0.034 eV. No positive state was found to be stable in the gap.", "Counting from the valence-band top, the study from r²SCAN+rVV10's energies, in the same gap, has (0/−1) shallow, about 0.034 eV from the valence-band top by a hydrogen-like model.", "At a charge of −1, it has 2 As at 2.55 Å and 2 Te at 2.69 Å, where Ga had 2 As at 2.48 Å and 2 Te at 2.63 Å.", "In HSE06 some of the charge is in a band at a charge of 0, so that state is left out.", "These further numbers aren't settled. A state at a charge of 0 isn't counted, since some of the charge is in a band. If it is counted, then by HSE06's own states, at 0 and −1, (0/−1) lies 0.09 eV above the valence-band top. The energy of so spread a hole depends on the cell. At its one k-point, the perfect crystal's highest filled level lies 0.18 eV below the valence-band top, and the hole gains up to 0.10 eV by exchange with itself."]}, "run_times": {"this_property": ["Our DFT code, r²SCAN single point, 2 runs (6 atoms): 8 s (64 k-points) and 9 s (243 k-points) on 4 vCPUs (AMD EPYC).", "Our DFT code, r²SCAN single point with band energies, 3 runs (6 atoms): from 9 s (147 k-points, bands at 4 k-points) to 16 s (144 k-points, bands at 87 k-points) on 4 vCPUs (AMD EPYC), summing to 38 s.", "Our DFT code, HSE06 single point with band energies (6 atoms, 147 k-points, bands at 4 k-points): 87 s on 16 vCPUs (AMD EPYC).", "Our DFT code, HSE06 single point (6 atoms, 147 k-points): 37 s on 16 vCPUs (AMD EPYC).", "Our DFT code, r²SCAN DFPT permittivity and Born charges with their ground state (6 atoms, 64 k-points): 4.2 min on 4 vCPUs (AMD EPYC).", "Our DFT code, r²SCAN DFPT Γ-point phonons with their ground state (6 atoms, 64 k-points): 18 min on 4 vCPUs (AMD EPYC).", "pydefect, finite-size charge corrections, 7 runs: 2 s each on 4 vCPUs, summing to 14 s.", "Its runs, timed or not, include those on the perfect crystal, and the semilocal search for the defect's structures."]}}